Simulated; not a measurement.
{"pair": "Co–Ta", "atomic_numbers": [27, 73], "series": ["Short-range repulsion between Co and another atom", "Short-range repulsion between Ta and another atom"], "about": "The energy of two neutral atoms as they're pushed together, over that of the separate atoms in the same method. It sets how an ion scatters and slows in plasma etching, sputtering and implantation. Each value is that of the lowest electronic state found with the nuclei at rest. A real collision can be too fast to stay in that state, and can eject electrons, and in a solid the neighbours change the last few eV.", "method": "All-electron calculations in PySCF, spin-unrestricted, with scalar relativity (spin-free X2C), Gaussian nuclei, density fitting and no spin–orbit coupling. The basis is Dyall's uncontracted all-electron triple-zeta one, to which we added even-tempered diffuse functions, and d and f functions in its gaps. It has no counterpoise correction. Of the functionals, r²SCAN is the main one, and only ωB97M-V has a term for dispersion.", "search": "At each distance r²SCAN searched the spins and the numbers of filled σ, π, δ and φ orbitals, in the like double-zeta basis, with real orbitals and the symmetry C2v. It moved one electron at a time, tried the neighbouring distances' configurations and orbitals, and tried opposite spins on the two atoms. The other methods ranked up to twelve of its configurations within 2 eV of its lowest, in that basis. Its own lowest few and each of theirs were then run in the triple-zeta basis, where each method gives its lowest. They all start from r²SCAN's orbitals, so they can miss a state that it puts higher or lacks, as where Hartree–Fock would part the two spins further, or slide into another of the same symmetry. No solution's stability was tested, so one may be a saddle point, and too high. For each free atom, up to eight within 2 eV were run in every method. A d-block atom was also run from every high-spin filling of its s and d orbitals, and of their hybrids. Under about 100 eV, Hartree–Fock then made a like search of its own for the pair, and gives the lower of its two results. MP2 and CCSD(T) weren't run on that search's states.", "correlated_methods": "CCSD(T) is unrestricted MP2 in the triple-zeta basis, plus the difference between CCSD(T) and MP2 in the double-zeta one, without its highest empty orbitals. For the pair it's the lowest over the configurations that are lowest in r²SCAN, ωB97M-V or MP2. A run with an amplitude over 0.6 has broken down, and isn't counted, for the pair or for an atom. CCSD(T) also needs the same Hartree–Fock determinant in both bases. So under 100 eV it isn't given where a jump in the difference between their MP2 correlation energies suggests otherwise, as at about 0.2% of points. MP2 and CCSD(T) correlate the outer 34 of the 100 electrons, and are given only at distances where a gap still lies between those and the rest. In MP2 tests of four heavy pairs that freeze shallow shells, that raised the repulsion by up to 4% at 20 to 110 eV, and by up to 16% at a few eV.", "formulas": "ZBL, Kr–C and Molière aren't calculations of this pair. They're the general screened Coulomb formulas that simulators of sputtering and implantation use, with the last two on Firsov's screening length, as in SDTrimSP's manual (Mutzke et al., report IPP 2019-02).", "numerical_checks": "A sample of 89 pairs was searched again, about twice as widely. Atoms with open d shells are the hardest to search, and there is one such atom in 39 of those pairs, and two in 14. Of the sample's 1845 distances, the second search was over 0.05 eV lower at 5 (at worst by 0.08 eV, for Mg–La at 2.2 Å, or 4% of its energy of 2.11 eV), and the first at 4 (at worst by 0.12 eV, for Br–Zr at 2 Å, or 7.1% of its energy of -1.67 eV). At 24 test geometries of 12 pairs, a much finer grid, exact integrals on the same density, and dropping fewer nearly dependent functions each moved r²SCAN's repulsion by at most 0.004 eV, and at most 0.7%.", "lab_check": "This sort of pair hasn't been checked against measurements, which we have only for pairs of noble gases. Pairs of noble gases missed our check against 26 curves of 14 pairs, which were fitted to the scattering of fast beams between 1954 and 1974, and mostly come from one review (Leonas, Sov. Phys. Usp. 15, 266 (1973)). At the middles of those curves, from 0.4 to 78 eV, r²SCAN's closest approach is off by a mean 5.4% (the mark was 5%, the signed mean is +3.7% and the worst 13%), CCSD(T)'s by 5.4% and the ZBL formula's by 9.7%. In its changes between pairs, of a mean 0.61 Å, r²SCAN is off by 21% (the mark was a third), with the right sign in 219 of the 222 over 0.1 Å.", "doubts": ["CCSD(T) puts the free Co atom's configuration that is lowest in r²SCAN 0.7 eV over another. So the two methods' curves end in unlike atoms, and r²SCAN's last few eV are less sure, as are the formulas' errors against them.", "All the methods lack spin–orbit coupling, which is strong in Ta. In rough tests of six pairs with W, Pt, Pb or Bi (smeared r²SCAN without spin, in the double-zeta basis), it raised the repulsion by 8 to 48% at 2 to 5 eV, and moved it by up to 5% near 35 eV, and by at most 0.6% over 200 eV. So the last few eV are probably too low, and the free atom's spin needn't be the real one's.", "Some of these results are doubtful; see the notes after them."], "free_atoms_in_r²SCAN": {"Co": {"spin": 3, "highest_filled_level_eV": -4.22}, "Ta": {"spin": 3, "highest_filled_level_eV": -4.72}}, "energies_eV": [{"distance_Å": 0.3, "r²SCAN": 10741.9, "LDA": 10722.1, "PBE0": 10736.8, "ωB97M-V": 10741.9, "Hartree–Fock": 10743.0, "MP2": 10745.1, "CCSD(T)": 10745.2, "ZBL": 11720.3, "Kr–C": 10855.2, "Molière": 11633.4}, {"distance_Å": 0.35, "r²SCAN": 7099.8, "LDA": 7083.6, "PBE0": 7096.0, "ωB97M-V": 7100.7, "Hartree–Fock": 7101.8, "MP2": 7104.3, "CCSD(T)": 7104.4, "ZBL": 7829.9, "Kr–C": 7219.4, "Molière": 8106.9}, {"distance_Å": 0.4, "r²SCAN": 4783.4, "LDA": 4770.9, "PBE0": 4780.7, "ωB97M-V": 4784.1, "Hartree–Fock": 4784.1, "MP2": 4786.3, "CCSD(T)": 4786.1, "ZBL": 5415.2, "Kr–C": 4959.9, "Molière": 5822.9}, {"distance_Å": 0.45, "r²SCAN": 3320.7, "LDA": 3310.4, "PBE0": 3318.9, "ωB97M-V": 3321.8, "Hartree–Fock": 3322.1, "ZBL": 3850.4, "Kr–C": 3498.1, "Molière": 4273.2}, {"distance_Å": 0.5, "r²SCAN": 2371.0, "LDA": 2362.3, "PBE0": 2369.7, "ωB97M-V": 2372.4, "Hartree–Fock": 2373.3, "ZBL": 2800.0, "Kr–C": 2521.4, "Molière": 3185.8}, {"distance_Å": 0.6, "r²SCAN": 1269.6, "LDA": 1263.0, "PBE0": 1269.4, "ωB97M-V": 1271.8, "Hartree–Fock": 1274.5, "ZBL": 1560.4, "Kr–C": 1380.0, "Molière": 1830.9}, {"distance_Å": 0.7, "r²SCAN": 687.6, "LDA": 682.6, "PBE0": 687.9, "ωB97M-V": 689.7, "Hartree–Fock": 692.9, "ZBL": 916.5, "Kr–C": 796.5, "Molière": 1085.4}, {"distance_Å": 0.8, "r²SCAN": 378.3, "LDA": 374.4, "PBE0": 378.9, "ωB97M-V": 380.2, "Hartree–Fock": 383.6, "MP2": 376.2, "CCSD(T)": 378.5, "ZBL": 559.8, "Kr–C": 477.7, "Molière": 657.4}, {"distance_Å": 0.9, "r²SCAN": 214.5, "LDA": 211.2, "PBE0": 215.3, "ωB97M-V": 216.4, "Hartree–Fock": 220.5, "MP2": 211.8, "CCSD(T)": 214.6, "ZBL": 352.6, "Kr–C": 294.8, "Molière": 404.7}, {"distance_Å": 1.0, "r²SCAN": 124.0, "LDA": 120.9, "PBE0": 124.9, "ωB97M-V": 125.9, "Hartree–Fock": 130.9, "MP2": 120.9, "CCSD(T)": 124.2, "ZBL": 227.8, "Kr–C": 185.7, "Molière": 252.2}, {"distance_Å": 1.1, "r²SCAN": 71.7, "LDA": 68.69, "PBE0": 72.71, "ωB97M-V": 73.58, "Hartree–Fock": 79.67, "MP2": 67.95, "CCSD(T)": 72.05, "ZBL": 150.5, "Kr–C": 118.8, "Molière": 158.8}, {"distance_Å": 1.2, "r²SCAN": 40.6, "LDA": 37.48, "PBE0": 41.62, "ωB97M-V": 42.43, "Hartree–Fock": 49.32, "MP2": 36.27, "CCSD(T)": 41.21, "ZBL": 101.5, "Kr–C": 76.97, "Molière": 100.8}, {"distance_Å": 1.3, "r²SCAN": 21.81, "LDA": 18.73, "PBE0": 22.94, "ωB97M-V": 23.71, "Hartree–Fock": 31.47, "MP2": 17.27, "CCSD(T)": 22.51, "ZBL": 69.64, "Kr–C": 50.33, "Molière": 64.45}, {"distance_Å": 1.4, "r²SCAN": 10.7, "LDA": 7.685, "PBE0": 11.96, "ωB97M-V": 12.73, "Hartree–Fock": 21.02, "MP2": 6.092, "CCSD(T)": 11.53, "ZBL": 48.58, "Kr–C": 33.15, "Molière": 41.45}, {"distance_Å": 1.5, "r²SCAN": 4.272, "LDA": 1.317, "PBE0": 5.652, "ωB97M-V": 6.423, "Hartree–Fock": 14.85, "MP2": 0.003, "CCSD(T)": 5.325, "ZBL": 34.41, "Kr–C": 21.97, "Molière": 26.79}, {"distance_Å": 1.6, "r²SCAN": 0.647, "LDA": -2.26, "PBE0": 2.118, "ωB97M-V": 2.912, "Hartree–Fock": 10.61, "MP2": -3.494, "CCSD(T)": 1.656, "ZBL": 24.71, "Kr–C": 14.64, "Molière": 17.4}, {"distance_Å": 1.8, "r²SCAN": -2.267, "LDA": -5.109, "PBE0": -0.691, "ωB97M-V": 0.167, "Hartree–Fock": 5.546, "MP2": -5.105, "CCSD(T)": -1.223, "ZBL": 13.2, "Kr–C": 6.579, "Molière": 7.417}, {"distance_Å": 2.0, "r²SCAN": -2.749, "LDA": -5.406, "PBE0": -1.575, "ωB97M-V": -0.697, "Hartree–Fock": 2.74, "MP2": -4.073, "CCSD(T)": -1.673, "ZBL": 7.332, "Kr–C": 2.996, "Molière": 3.202}], "closest_approach": {"about": "The turning point of a head-on collision with that energy in the centre-of-mass frame, by interpolating each method's energies.", "values": [{"energy_eV": 1, "distance_Å": {"r²SCAN": 1.586, "LDA": 1.507, "PBE0": 1.655, "ωB97M-V": 1.71, "MP2": 1.479, "CCSD(T)": 1.628, "ZBL": 2.752, "Kr–C": 2.283, "Molière": 2.281}, "formulas'_errors_in_%_of_r²SCAN's_distance": {"ZBL": 73.5, "Kr–C": 43.9, "Molière": 43.8}, "of_the_methods_but_Hartree–Fock": {"spread_in_%_of_r²SCAN's_distance": 14.6, "against_ZBL": "all stop the atoms closer together"}}, {"energy_eV": 3, "distance_Å": {"r²SCAN": 1.529, "LDA": 1.467, "PBE0": 1.568, "ωB97M-V": 1.596, "Hartree–Fock": 1.975, "MP2": 1.444, "CCSD(T)": 1.555, "ZBL": 2.325, "Kr–C": 2.0, "Molière": 2.016}, "formulas'_errors_in_%_of_r²SCAN's_distance": {"ZBL": 52.1, "Kr–C": 30.8, "Molière": 31.9}, "of_the_methods_but_Hartree–Fock": {"spread_in_%_of_r²SCAN's_distance": 10.0, "against_ZBL": "all stop the atoms closer together"}}, {"energy_eV": 10, "distance_Å": {"r²SCAN": 1.409, "LDA": 1.374, "PBE0": 1.426, "ωB97M-V": 1.437, "Hartree–Fock": 1.618, "MP2": 1.358, "CCSD(T)": 1.42, "ZBL": 1.893, "Kr–C": 1.695, "Molière": 1.73}, "formulas'_errors_in_%_of_r²SCAN's_distance": {"ZBL": 34.4, "Kr–C": 20.3, "Molière": 22.8}, "of_the_methods_but_Hartree–Fock": {"spread_in_%_of_r²SCAN's_distance": 5.6, "against_ZBL": "all stop the atoms closer together"}}, {"energy_eV": 30, "distance_Å": {"r²SCAN": 1.25, "LDA": 1.234, "PBE0": 1.256, "ωB97M-V": 1.26, "Hartree–Fock": 1.311, "MP2": 1.228, "CCSD(T)": 1.254, "ZBL": 1.541, "Kr–C": 1.424, "Molière": 1.474}, "formulas'_errors_in_%_of_r²SCAN's_distance": {"ZBL": 23.3, "Kr–C": 13.9, "Molière": 17.9}, "of_the_methods_but_Hartree–Fock": {"spread_in_%_of_r²SCAN's_distance": 2.6, "against_ZBL": "all stop the atoms closer together"}}, {"energy_eV": 100, "distance_Å": {"r²SCAN": 1.039, "LDA": 1.034, "PBE0": 1.041, "ωB97M-V": 1.043, "Hartree–Fock": 1.054, "MP2": 1.033, "CCSD(T)": 1.04, "ZBL": 1.204, "Kr–C": 1.139, "Molière": 1.202}, "formulas'_errors_in_%_of_r²SCAN's_distance": {"ZBL": 15.8, "Kr–C": 9.6, "Molière": 15.6}, "of_the_methods_but_Hartree–Fock": {"spread_in_%_of_r²SCAN's_distance": 0.9, "against_ZBL": "all stop the atoms closer together"}}, {"energy_eV": 300, "distance_Å": {"r²SCAN": 0.84, "LDA": 0.838, "PBE0": 0.841, "ωB97M-V": 0.841, "Hartree–Fock": 0.844, "MP2": 0.84, "CCSD(T)": 0.841, "ZBL": 0.936, "Kr–C": 0.896, "Molière": 0.963}, "formulas'_errors_in_%_of_r²SCAN's_distance": {"ZBL": 11.4, "Kr–C": 6.7, "Molière": 14.6}, "of_the_methods_but_Hartree–Fock": {"spread_in_%_of_r²SCAN's_distance": 0.4, "against_ZBL": "all stop the atoms closer together"}}, {"energy_eV": 1000, "distance_Å": {"r²SCAN": 0.639, "LDA": 0.638, "PBE0": 0.639, "ωB97M-V": 0.639, "Hartree–Fock": 0.64, "ZBL": 0.683, "Kr–C": 0.658, "Molière": 0.716}, "formulas'_errors_in_%_of_r²SCAN's_distance": {"ZBL": 6.9, "Kr–C": 3.0, "Molière": 12.1}, "of_the_methods_but_Hartree–Fock": {"spread_in_%_of_r²SCAN's_distance": 0.2, "against_ZBL": "all stop the atoms closer together"}}, {"energy_eV": 3000, "distance_Å": {"r²SCAN": 0.4647, "LDA": 0.4643, "PBE0": 0.4647, "ωB97M-V": 0.4648, "Hartree–Fock": 0.4648, "ZBL": 0.4889, "Kr–C": 0.4731, "Molière": 0.511}, "formulas'_errors_in_%_of_r²SCAN's_distance": {"ZBL": 5.2, "Kr–C": 1.8, "Molière": 9.8}, "of_the_methods_but_Hartree–Fock": {"spread_in_%_of_r²SCAN's_distance": 0.1, "against_ZBL": "all stop the atoms closer together"}}]}, "momentum_transfer_cross_section": {"about": "The classical scattering integral of 1 − cos θ over the impact area, at that energy in the centre-of-mass frame, by our own quadrature. A calculated curve counts only where it's positive, so the pair's attraction is left out. The nuclear stopping is the energy that the moving atom loses to one at rest, integrated over the impact area, and so is that area times half its loss in a head-on collision. It's for the elements' mean masses, and leaves out electronic stopping.", "values": [{"energy_eV": 100, "area_Å²": {"r²SCAN": 3.85, "LDA": 3.8, "PBE0": 3.86, "ωB97M-V": 3.86, "MP2": 3.79, "CCSD(T)": 3.85, "ZBL": 5.27, "Kr–C": 4.67, "Molière": 5.13}, "formulas'_errors_in_%_of_r²SCAN's_area": {"ZBL": 37.1, "Kr–C": 21.4, "Molière": 33.3}, "nuclear_stopping": {"Co on Ta": {"energy_in_the_laboratory_eV": 133, "eV_Å²": {"r²SCAN": 189.0, "ZBL": 259.0}}, "Ta on Co": {"energy_in_the_laboratory_eV": 407, "eV_Å²": {"r²SCAN": 580.0, "ZBL": 796.0}}}}, {"energy_eV": 300, "area_Å²": {"r²SCAN": 2.58, "LDA": 2.57, "PBE0": 2.58, "ωB97M-V": 2.58, "MP2": 2.57, "CCSD(T)": 2.58, "ZBL": 3.26, "Kr–C": 2.97, "Molière": 3.39}, "formulas'_errors_in_%_of_r²SCAN's_area": {"ZBL": 26.5, "Kr–C": 15.4, "Molière": 31.4}, "nuclear_stopping": {"Co on Ta": {"energy_in_the_laboratory_eV": 398, "eV_Å²": {"r²SCAN": 380.0, "ZBL": 481.0}}, "Ta on Co": {"energy_in_the_laboratory_eV": 1221, "eV_Å²": {"r²SCAN": 1170.0, "ZBL": 1480.0}}}}, {"energy_eV": 1000, "area_Å²": {"r²SCAN": 1.53, "LDA": 1.53, "PBE0": 1.53, "ωB97M-V": 1.53, "ZBL": 1.8, "Kr–C": 1.66, "Molière": 1.96}, "formulas'_errors_in_%_of_r²SCAN's_area": {"ZBL": 17.2, "Kr–C": 8.5, "Molière": 27.8}, "nuclear_stopping": {"Co on Ta": {"energy_in_the_laboratory_eV": 1326, "eV_Å²": {"r²SCAN": 753.0, "ZBL": 882.0}}, "Ta on Co": {"energy_in_the_laboratory_eV": 4070, "eV_Å²": {"r²SCAN": 2310.0, "ZBL": 2710.0}}}}, {"energy_eV": 3000, "area_Å²": {"r²SCAN": 0.859, "LDA": 0.858, "PBE0": 0.859, "ωB97M-V": 0.859, "ZBL": 0.958, "Kr–C": 0.894, "Molière": 1.06}, "formulas'_errors_in_%_of_r²SCAN's_area": {"ZBL": 11.5, "Kr–C": 4.0, "Molière": 23.0}, "nuclear_stopping": {"Co on Ta": {"energy_in_the_laboratory_eV": 3977, "eV_Å²": {"r²SCAN": 1270.0, "ZBL": 1410.0}}, "Ta on Co": {"energy_in_the_laboratory_eV": 12211, "eV_Å²": {"r²SCAN": 3890.0, "ZBL": 4340.0}}}}]}, "electronic_states": {"about": "In r²SCAN. The screening is the energy as a share of the bare nuclei's repulsion. The spin is the excess of electrons with one spin over those with the other, or 2S. Where S² is well over S(S + 1), the determinant mixes several spin states, and its spin needn't be the true ground state's. Other methods' spins are given where their lowest configuration's differs. A dipole is positive if the second atom's end is. The next configuration's energy is over the lowest's, and is given only where one that was run lies within 1 eV. It has to differ in its numbers of σ, π, δ or φ electrons, or of doubly filled orbitals.", "values": [{"distance_Å": 0.3, "screening": 0.114, "electrons": "35 σ, 42 π, 19 δ, 4 φ", "spin": 4, "S²": 6.01, "highest_filled_level_eV": -4.47, "dipole_D": -0.41, "next_configuration_eV": 0.17, "starts_tried": 22}, {"distance_Å": 0.35, "screening": 0.0876, "electrons": "35 σ, 42 π, 19 δ, 4 φ", "spin": 4, "S²": 6.01, "highest_filled_level_eV": -6.24, "dipole_D": 0.62, "starts_tried": 17}, {"distance_Å": 0.4, "screening": 0.0674, "electrons": "36 σ, 42 π, 18 δ, 4 φ", "spin": 4, "S²": 6.1, "highest_filled_level_eV": -6.04, "dipole_D": -1.05, "next_configuration_eV": 0.61, "starts_tried": 17}, {"distance_Å": 0.45, "screening": 0.0527, "electrons": "36 σ, 42 π, 18 δ, 4 φ", "spin": 4, "S²": 6.03, "highest_filled_level_eV": -5.11, "dipole_D": -0.17, "next_configuration_eV": 0.51, "starts_tried": 20}, {"distance_Å": 0.5, "screening": 0.0418, "electrons": "36 σ, 42 π, 18 δ, 4 φ", "spin": 4, "S²": 6.01, "highest_filled_level_eV": -4.59, "dipole_D": -0.08, "next_configuration_eV": 0.61, "starts_tried": 19}, {"distance_Å": 0.6, "screening": 0.0268, "electrons": "37 σ, 42 π, 17 δ, 4 φ", "spin": 4, "S²": 6.0, "highest_filled_level_eV": -3.88, "dipole_D": 4.42, "next_configuration_eV": 0.0, "starts_tried": 28}, {"distance_Å": 0.7, "screening": 0.017, "electrons": "37 σ, 42 π, 17 δ, 4 φ", "spin": 4, "S²": 6.0, "highest_filled_level_eV": -3.52, "dipole_D": 3.16, "spin_in_other_methods": {"LDA": 2, "PBE0": 2, "ωB97M-V": 2, "Hartree–Fock": 2}, "next_configuration_eV": 0.09, "starts_tried": 23}, {"distance_Å": 0.8, "screening": 0.0107, "electrons": "38 σ, 42 π, 16 δ, 4 φ", "spin": 2, "S²": 2.19, "highest_filled_level_eV": -4.53, "dipole_D": 1.56, "next_configuration_eV": 0.6, "starts_tried": 18}, {"distance_Å": 0.9, "screening": 0.0068, "electrons": "38 σ, 42 π, 16 δ, 4 φ", "spin": 2, "S²": 2.18, "highest_filled_level_eV": -4.38, "dipole_D": 1.73, "next_configuration_eV": 0.59, "starts_tried": 17}, {"distance_Å": 1.0, "screening": 0.00437, "electrons": "38 σ, 42 π, 16 δ, 4 φ", "spin": 2, "S²": 2.21, "highest_filled_level_eV": -4.29, "dipole_D": 1.85, "next_configuration_eV": 0.43, "starts_tried": 17}, {"distance_Å": 1.1, "screening": 0.00278, "electrons": "38 σ, 42 π, 16 δ, 4 φ", "spin": 2, "S²": 2.22, "highest_filled_level_eV": -4.16, "dipole_D": 1.96, "next_configuration_eV": 0.18, "starts_tried": 22}, {"distance_Å": 1.2, "screening": 0.00172, "electrons": "38 σ, 41 π, 17 δ, 4 φ", "spin": 0, "S²": 1.27, "highest_filled_level_eV": -3.33, "dipole_D": 1.45, "spin_in_other_methods": {"LDA": 2, "PBE0": 2, "ωB97M-V": 2, "MP2": 2, "CCSD(T)": 2}, "next_configuration_eV": 0.05, "starts_tried": 43}, {"distance_Å": 1.3, "screening": 0.000999, "electrons": "39 σ, 40 π, 17 δ, 4 φ", "spin": 2, "S²": 2.01, "highest_filled_level_eV": -3.62, "dipole_D": 0.69, "spin_in_other_methods": {"Hartree–Fock": 0}, "next_configuration_eV": 0.17, "starts_tried": 44}, {"distance_Å": 1.4, "screening": 0.000528, "electrons": "39 σ, 40 π, 17 δ, 4 φ", "spin": 2, "S²": 2.01, "highest_filled_level_eV": -3.66, "dipole_D": 0.84, "spin_in_other_methods": {"MP2": 0}, "next_configuration_eV": 0.38, "starts_tried": 43}, {"distance_Å": 1.5, "screening": 0.000226, "electrons": "39 σ, 40 π, 17 δ, 4 φ", "spin": 2, "S²": 2.02, "highest_filled_level_eV": -3.7, "dipole_D": 1.05, "spin_in_other_methods": {"MP2": 0}, "next_configuration_eV": 0.57, "starts_tried": 44}, {"distance_Å": 1.6, "screening": 3.65e-05, "electrons": "39 σ, 40 π, 17 δ, 4 φ", "spin": 2, "S²": 2.02, "highest_filled_level_eV": -3.75, "dipole_D": 1.25, "spin_in_other_methods": {"Hartree–Fock": 0}, "next_configuration_eV": 0.71, "starts_tried": 42}, {"distance_Å": 1.8, "screening": -0.000144, "electrons": "39 σ, 40 π, 17 δ, 4 φ", "spin": 2, "S²": 2.03, "highest_filled_level_eV": -3.85, "dipole_D": 1.51, "spin_in_other_methods": {"Hartree–Fock": 0, "MP2": 0}, "next_configuration_eV": 0.77, "starts_tried": 41}, {"distance_Å": 2.0, "screening": -0.000194, "electrons": "39 σ, 40 π, 17 δ, 4 φ", "spin": 2, "S²": 2.85, "highest_filled_level_eV": -3.9, "dipole_D": 1.46, "spin_in_other_methods": {"Hartree–Fock": 0, "MP2": 4}, "next_configuration_eV": 0.24, "starts_tried": 44}]}, "convergence_with_the_basis": [{"distance_Å": 0.45, "r²SCAN_eV": {"double_zeta": 3363.5, "triple_zeta": 3320.7, "quadruple_zeta": 3316.7}, "triple_over_quadruple_in_%": 0.1}, {"distance_Å": 0.8, "r²SCAN_eV": {"double_zeta": 385.3, "triple_zeta": 378.3, "quadruple_zeta": 377.4}, "triple_over_quadruple_in_%": 0.2}, {"distance_Å": 1.3, "r²SCAN_eV": {"double_zeta": 22.34, "triple_zeta": 21.81, "quadruple_zeta": 21.6}, "triple_over_quadruple_in_%": 1.0}, {"distance_Å": 1.5, "r²SCAN_eV": {"double_zeta": 4.484, "triple_zeta": 4.272, "quadruple_zeta": 4.187}, "triple_over_quadruple_in_%": 2.0}], "against_VASP": {"about": "How close VASP's PAW files can come. These are other runs than those above: r²SCAN without spin and with Fermi smearing of 0.3 eV, for the pair and its atoms, so that both codes treat spin and occupations alike. The values are free energies. VASP had its PBE-made files, a cubic box of 11 Å and the stated cutoff. Its error is against PySCF with all electrons, and includes those of its frozen cores, its overlapping spheres, its cutoff and its box, and that of PySCF's basis. The box's reached 3.5% in tests with Cs, at 3 eV. VASP's error is given as a percentage only where the all-electron repulsion is over 3 eV. A null is a run that didn't converge or finish, as VASP's may not where its spheres overlap far.", "values": [{"distance_Å": 1.0, "all_electrons_eV": 121.4, "VASP_eV": {"Co and Ta at 400 eV": 32.31, "Co_pv and Ta_pv at 400 eV": 177.8, "Co_sv_GW and Ta_sv_GW at 900 eV": 140.7}, "error_in_%": {"Co and Ta at 400 eV": -73.4, "Co_pv and Ta_pv at 400 eV": 46.4, "Co_sv_GW and Ta_sv_GW at 900 eV": 15.8}}, {"distance_Å": 1.1, "all_electrons_eV": 68.91, "VASP_eV": {"Co and Ta at 400 eV": 16.09, "Co_pv and Ta_pv at 400 eV": 105.4, "Co_sv_GW and Ta_sv_GW at 900 eV": 78.11}, "error_in_%": {"Co and Ta at 400 eV": -76.6, "Co_pv and Ta_pv at 400 eV": 53.0, "Co_sv_GW and Ta_sv_GW at 900 eV": 13.3}}, {"distance_Å": 1.2, "all_electrons_eV": 37.63, "VASP_eV": {"Co and Ta at 400 eV": 6.997, "Co_pv and Ta_pv at 400 eV": 59.14, "Co_sv_GW and Ta_sv_GW at 900 eV": 41.27}, "error_in_%": {"Co and Ta at 400 eV": -81.4, "Co_pv and Ta_pv at 400 eV": 57.1, "Co_sv_GW and Ta_sv_GW at 900 eV": 9.7}}, {"distance_Å": 1.3, "all_electrons_eV": 18.97, "VASP_eV": {"Co and Ta at 400 eV": 1.758, "Co_pv and Ta_pv at 400 eV": 30.74, "Co_sv_GW and Ta_sv_GW at 900 eV": 20.18}, "error_in_%": {"Co and Ta at 400 eV": -90.7, "Co_pv and Ta_pv at 400 eV": 62.0, "Co_sv_GW and Ta_sv_GW at 900 eV": 6.4}}, {"distance_Å": 1.4, "all_electrons_eV": 7.986, "VASP_eV": {"Co and Ta at 400 eV": -1.715, "Co_pv and Ta_pv at 400 eV": 14.07, "Co_sv_GW and Ta_sv_GW at 900 eV": 8.357}, "error_in_%": {"Co and Ta at 400 eV": -121.5, "Co_pv and Ta_pv at 400 eV": 76.2, "Co_sv_GW and Ta_sv_GW at 900 eV": 4.7}}, {"distance_Å": 1.5, "all_electrons_eV": 1.637, "VASP_eV": {"Co and Ta at 400 eV": -3.842, "Co_pv and Ta_pv at 400 eV": 4.685, "Co_sv_GW and Ta_sv_GW at 900 eV": 1.782}}, {"distance_Å": 1.6, "all_electrons_eV": -1.938, "VASP_eV": {"Co and Ta at 400 eV": -4.965, "Co_pv and Ta_pv at 400 eV": -0.406, "Co_sv_GW and Ta_sv_GW at 900 eV": -1.852}}, {"distance_Å": 1.8, "all_electrons_eV": -4.812, "VASP_eV": {"Co and Ta at 400 eV": -5.648, "Co_pv and Ta_pv at 400 eV": -4.356, "Co_sv_GW and Ta_sv_GW at 900 eV": -4.768}}, {"distance_Å": 2.0, "all_electrons_eV": -5.165, "VASP_eV": {"Co and Ta at 400 eV": -5.338, "Co_pv and Ta_pv at 400 eV": -4.992, "Co_sv_GW and Ta_sv_GW at 900 eV": -5.132}}, {"distance_Å": 2.2, "all_electrons_eV": -4.63, "VASP_eV": {"Co and Ta at 400 eV": -4.63, "Co_pv and Ta_pv at 400 eV": -4.546, "Co_sv_GW and Ta_sv_GW at 900 eV": -4.595}}]}, "notes_on_the_results": {"doubts": ["At 1.8, 2 Å a coupled-cluster amplitude is over 0.25, so one determinant describes the pair poorly, and MP2 and CCSD(T) are less sure there.", "At 1.2, 1.3, 1.4, 1.5, 1.6, 1.8, 2 Å MP2 is over 1.5 eV and over 10% from CCSD(T), so its second order isn't enough there."]}, "run_times": ["a free atom's levels in PySCF, in r²SCAN and then Hartree–Fock, to choose its frozen core, 2 runs (1 atoms): 7 to 37 s each on 16 vCPUs (AMD EPYC).", "all-electron runs of a free atom in PySCF: a search of its configurations in r²SCAN, and then LDA, PBE0, ωB97M-V, Hartree–Fock, MP2 and CCSD(T), 2 runs (1 atoms): 96 to 388 s each on 16 vCPUs (Intel Xeon).", "all-electron runs of the pair at each distance in PySCF: a search of its configurations in r²SCAN, and then LDA, PBE0, ωB97M-V, Hartree–Fock, MP2 and CCSD(T) (2 atoms): 20,715 s on 32 vCPUs (AMD EPYC).", "a search of the pair's configurations, in all-electron Hartree–Fock in PySCF (2 atoms): 10,601 s on 16 vCPUs (AMD EPYC).", "all-electron runs of a free atom in PySCF, from each high-spin filling of its s and d orbitals: r²SCAN, LDA, PBE0, ωB97M-V, Hartree–Fock, MP2 and CCSD(T), 2 runs (1 atoms): 125 to 281 s each on 16 vCPUs (AMD EPYC, Intel Xeon).", "all-electron r²SCAN single points without spin in PySCF, of the pair and its atoms (2 atoms): 357 s on 16 vCPUs (AMD EPYC)."]}